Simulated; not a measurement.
{"formula": "CuIn2SbO6", "space_group": "R3", "property": "band gap", "method": {"name": "HSE06, without phonons or spin–orbit coupling, but for the values that name the coupling", "program": "dft", "known_error": "In our tests on 80 compounds of Cu or Ag, HSE06 missed the measured gap by 0.35 eV on average, and was usually too narrow."}, "notes": ["HSE06's band edges were sought on its k-mesh, at points where the ground state's bands lie at or near their edges, and where its own levels pointed to a narrower gap. So a place that symmetry doesn't fix is usually taken from those bands, and is only rough.", "The change that spin–orbit coupling makes to the gap is from HSE06 made self-consistent with it.", "Coordinates of k are in the reciprocal axes of the conventional cell.", "The remaining notes are on the crystal's structure and ground state.", "r²SCAN binds monovalent Cu in oxides too weakly against divalent Cu and the metal, by about 0.1 eV for each Cu atom in our test against measurement. So it makes Cu₂O unstable against CuO and Cu, though the real one is stable.", "r²SCAN puts Cu's and Ag's filled d levels too high, so such a compound's gap is typically 0.8 to 1.5 eV too narrow, and can close."], "values": {"band_gap_eV": 0.54, "gap_type": "indirect, but nearly direct", "valence_top_at": "near k = (0, 0, 0.6)", "conduction_bottom_at": "Γ", "least_direct_gap_eV": 0.56, "least_direct_gap_at": "Γ", "band_gap_with_spin_orbit_eV": 0.46, "least_direct_gap_with_spin_orbit_eV": 0.47}, "structure": {"cell": {"a": 5.434, "c": 14.708}, "sites": [["Cu", "3a", 0, 0, 0], ["In", "3a", 0, 0, 0.2318], ["In", "3a", 0, 0, 0.7456], ["Sb", "3a", 0, 0, 0.4368], ["O", "9b", 0.0073, 0.3579, 0.168], ["O", "9b", 0.0104, 0.7209, 0.3459]], "relaxed_in": "r²SCAN", "starting_structure": "a calculated one from the Alexandria database"}, "ground_state": {"method": "r²SCAN", "program": "dft", "energy_above_hull_meV_per_atom": 92, "band_gap_eV": 0.0, "band_gap_with_spin_orbit_eV": 0.0, "magnetic_order": "none"}, "notes_on_the_results": {"notes": ["At their nearest, the two edges' k-points lie 0.26 Å⁻¹ apart.", "The structure was relaxed as a metal's, since r²SCAN leaves it no gap.", "The remaining notes are on the crystal's structure and ground state.", "Spin–orbit coupling takes the ground state's density of states at the Fermi level from 0.13 to 0.00 per eV per atom."]}, "run_times": {"this_property": ["HSE06 single point with band energies, 2 runs (10 atoms, 5×5×5 k-mesh): 27 s (bands at 4 k-points) and 38 s (bands at 3 k-points) on 16 vCPUs (AMD EPYC).", "HSE06 single point (10 atoms, 5×5×5 k-mesh): 33 s on 16 vCPUs (AMD EPYC).", "HSE06+SOC single point with band energies (10 atoms, 5×5×5 k-mesh, bands at 1 k-point): 4.0 min on 16 vCPUs (AMD EPYC).", "HSE06+SOC single point with band energies (10 atoms, 5×5×5 k-mesh, bands at 3 k-points): 4.6 min on 16 vCPUs (AMD EPYC).", "Together these used 2.7 vCPU-hours."]}}